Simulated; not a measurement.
{"material": "rutile TiO₂ with 1 Ga for Ti and 1 Sb for Ti in 16 formula units, in the lowest arrangement found, stress-free", "wanted": "its energy against competing phases", "series": ["rutile TiO₂ with 1 M for Ti and 1 Sb for Ti in 16 formula units, in the lowest arrangement found, stress-free: M changes", "rutile TiO₂ with 1 Ga for Ti in 16 formula units, made neutral, in the lowest arrangement found, stress-free: what makes it neutral changes", "rutile TiO₂ with 1 Ga for Ti and 1 M for Ti in 16 formula units, in the lowest arrangement found, stress-free: M changes", "rutile TiO₂ with n times 1 Ga for Ti and 1 Sb for Ti, in the lowest arrangement found, stress-free: the share changes"], "method": "Plane-wave PAW DFT in VASP 6.6.1 (a patched build, r10), at 0 K and without spin, in a neutral periodic cell, Ti₁₄GaSbO₃₂. It has a cutoff of 600 eV, mostly the GW potentials, a correction for Pulay stress, and 8 k-points, moved a quarter of a step off Γ. The learned potential PET-MAD relaxed all 6 distinct arrangements of the added and missing atoms. It then searched for distortions from 190 shaken starts, and PBEsol relaxed its lowest 4 minima and went on from the lowest. The arrangements had two searches, of which the second and longer favoured symmetric ones, and replaced the first only if PBEsol put it 3 meV per formula unit lower. Each functional relaxed the atoms and the lattice itself, and went on downhill wherever a vibration at Γ was unstable, alone or with a strain, whose stiffness was taken from the learned potential. So only distortions with this cell's period were tried. Each other phase has its own search and relaxations, in a cell and on a k-mesh of its own. The α-PbO₂-type cell had no test of its vibrations in DFT. HSE06's energies are for the r²SCAN+rVV10 structures, as PBEsol's on a fine k-mesh plus the hybrid's change from it on a coarse one.", "definitions": "A formula unit is that of the undoped host, TiO₂, with its share of any added or missing atoms. Energies have no zero-point or thermal part, and no surfaces. A cell's framework is the bonds of the cations on Ti's sites, up to 1.3 times each one's mean length. The cell counts as its phase while it keeps most of the ideal framework's bonds, gains few others, and keeps roughly its shape, so it may be tilted, distorted, or rebuilt around a dopant. Coordinations are Hoppe's effective ones.", "known_errors": ["Against measurements, where the first method is judged by marks that were set beforehand.", "The enthalpy from undoped rutile to anatase, brookite and α-PbO₂-type TiO₂, in r²SCAN+rVV10, PBEsol, the LDA and HSE06: 3 changes are off by 169%, 287%, 240% and 305% of their mean size (mark 50%); the sign is right in 0, 0, 0 and 0 of 3 (mark 100%). That misses.", "Every method here puts undoped anatase, brookite and α-PbO₂-type TiO₂ below rutile, though all three are measured to lie above it.", "In four cases, finer k-meshes moved these energies by up to 1.5 meV per formula unit (6% of that difference), and HSE06's by up to 4 meV (1% of that one).", "A doped cell is one arrangement, and not an average over them. So the arrangement, and the cell's shape, can decide the sign of a change, and of a trend with the share.", "The learned potential slightly favours polar forms. Of the first 135 cells that were searched again from another seed, two ended lower, by 1 and 4 meV per formula unit. "], "the anatase phase's energy over the rutile one's, in meV per formula unit": {"r²SCAN+rVV10": 38.5, "PBEsol": -23.5, "LDA": 7.7, "HSE06": -51.9, "methods_agree_on_the_sign": "no"}, "the α-PbO₂-type phase's energy over the rutile one's, in meV per formula unit": {"r²SCAN+rVV10": -13.5, "PBEsol": -11.1, "LDA": -17.3, "HSE06": 4.5, "methods_agree_on_the_sign": "no"}, "changes": {"from": "rutile TiO₂, stress-free", "the anatase phase's energy over the rutile one's, in meV per formula unit": {"r²SCAN+rVV10": 42.8, "PBEsol": 39.3, "LDA": 42.3, "HSE06": 39.4, "methods_agree_on_the_sign": "yes"}, "the α-PbO₂-type phase's energy over the rutile one's, in meV per formula unit": {"r²SCAN+rVV10": 13.1, "PBEsol": 11.3, "LDA": 11.2, "HSE06": 10.7, "methods_agree_on_the_sign": "yes"}}, "each_phase_in_r²SCAN+rVV10": {"rutile": {"space_group": "Fmm2", "a_b_c_A": [4.589, 4.589, 2.962], "volume_per_formula_unit_A3": 31.19, "mean_bond_A_and_coordination": {"Ti": [1.954, 6.0], "Sb": [1.975, 6.0], "Ga": [1.973, 6.0]}, "framework's_bonds": {"ideal": 96, "lost": 0, "new": 0}, "largest_shift_from_an_ideal_site_A": 0.1, "HSE06_gap_eV": 3.36}, "anatase": {"space_group": "Pm", "a_b_c_A": [3.779, 3.789, 9.574], "volume_per_formula_unit_A3": 34.27, "mean_bond_A_and_coordination": {"Ti": [1.946, 5.9], "Sb": [1.966, 6.0], "Ga": [1.974, 6.0]}, "framework's_bonds": {"ideal": 96, "lost": 0, "new": 0}, "largest_shift_from_an_ideal_site_A": 0.1, "HSE06_gap_eV": 3.82}, "α-PbO₂-type": {"space_group": "P1", "a_b_c_A": [4.537, 5.508, 4.903], "volume_per_formula_unit_A3": 30.63, "mean_bond_A_and_coordination": {"Ti": [1.942, 5.6], "Sb": [1.977, 6.0], "Ga": [1.978, 5.8]}, "framework's_bonds": {"ideal": 96, "lost": 0, "new": 0}, "largest_shift_from_an_ideal_site_A": 0.11, "HSE06_gap_eV": 4.06}}, "run_times": ["a search with the learned potential PET-MAD, 3 runs (48 atoms): 160 to 274 s each on 16 vCPUs (AMD EPYC, Intel Xeon).", "a search with the learned potential PET-MAD, 3 runs (48 atoms): 209 to 371 s each on 32 vCPUs (AMD EPYC, Intel Xeon).", "PBEsol relaxation in VASP, 17 runs (48 atoms): 120 to 990 s each on 32 vCPUs (AMD EPYC, Intel Xeon).", "PBEsol forces on displaced atoms in VASP, 15 runs (48 atoms): 1,121 to 3,297 s each on 32 vCPUs (AMD EPYC, Intel Xeon).", "r²SCAN+rVV10 relaxation in VASP, 4 runs (48 atoms): 692 to 2,280 s each on 32 vCPUs (AMD EPYC).", "PBEsol permittivity and Born charges by perturbation theory in VASP, 3 runs (48 atoms): 2,632 to 5,884 s each on 32 vCPUs (AMD EPYC, Intel Xeon).", "r²SCAN+rVV10 forces on displaced atoms in VASP, 10 runs (48 atoms): 1,087 to 2,374 s each on 32 vCPUs (AMD EPYC, Intel Xeon).", "r²SCAN+rVV10 forces on a crystal that slides across the grid in VASP, 2 runs (48 atoms): 1,790 to 2,281 s each on 16 vCPUs (Intel Xeon).", "r²SCAN+rVV10 relaxation under constant forces in VASP, 2 runs (48 atoms): 2,688 to 2,736 s each on 32 vCPUs (AMD EPYC, Intel Xeon).", "r²SCAN+rVV10 levels on a fine mesh in VASP (48 atoms): 1,424 s on 32 vCPUs (AMD EPYC).", "PBEsol relaxation under constant forces in VASP (48 atoms): 1,259 s on 32 vCPUs (Intel Xeon).", "PBEsol levels on a fine mesh in VASP, 4 runs (48 atoms): 877 to 1,124 s each on 32 vCPUs (AMD EPYC).", "LDA relaxation in VASP, 3 runs (48 atoms): 126 to 1,110 s each on 32 vCPUs (AMD EPYC, Intel Xeon).", "LDA forces on displaced atoms in VASP, 9 runs (48 atoms): 218 to 2,083 s each on 32 vCPUs (AMD EPYC).", "LDA permittivity and Born charges by perturbation theory in VASP (48 atoms): 4,129 s on 32 vCPUs (Intel Xeon).", "LDA relaxation under constant forces in VASP, 2 runs (48 atoms): 377 to 1,248 s each on 32 vCPUs (AMD EPYC, Intel Xeon).", "LDA levels on a fine mesh in VASP (48 atoms): 890 s on 32 vCPUs (AMD EPYC).", "HSE06 single point in VASP, 3 runs (48 atoms): 1,294 to 1,991 s each on 32 vCPUs (AMD EPYC).", "dielectric-dependent hybrid single point in VASP (48 atoms): 1,462 s on 32 vCPUs (Intel Xeon)."]}